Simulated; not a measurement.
{"formula": "ScZrRuAl", "space_group": "P4mm", "property": "Mössbauer parameters", "of": {"nucleus": "99Ru"}, "method": {"name": "r²SCAN", "program": "dft", "known_error": "In our tests its isomer shifts missed 11 measured ones by 0.06 mm/s on average, of a range of 1.9."}, "notes": ["The parameters are for atoms at rest. Velocities are for the γ ray of 89.4 keV. The coupling is eQVzz, for the excited level's tabulated quadrupole moment Q of +231 mb (Stone, IAEA, INDC(NDS)-0833, 2021).", "The isomer shift is against Ru metal, from the density at the nucleus by a straight line that is fitted to the measured shifts of 11 sites. Four of those are complex ions, which we calculated in salts of our own choice. We haven't compared this nucleus's calculated couplings with measured ones."], "values": {"sites": {"Ru": {"isomer_shift_mm_per_s": -0.04, "quadrupole_coupling_mm_per_s": 0.12, "Vzz_1e21_V_per_m2": 1.55, "asymmetry": 0, "Vzz_axis": "along c"}}}, "structure": {"cell": {"a": 3.275, "c": 6.723}, "sites": [["Sc", "1a", 0, 0, 0], ["Zr", "1a", 0, 0, 0.4652], ["Ru", "1b", 0.5, 0.5, 0.229], ["Al", "1b", 0.5, 0.5, 0.7334]], "relaxed_in": "r²SCAN", "starting_structure": "a calculated one from the Alexandria database"}, "ground_state": {"method": "r²SCAN", "program": "dft", "energy_above_hull_meV_per_atom": 28, "magnetic_order": "none"}, "notes_on_the_results": {"notes": ["By Löwdin's projections, Ru's d orbitals hold 7.42 electrons, and dxy + dx²−y² − (dxz + dyz)/2 − dz² is +0.03, with z along the axis of Vzz. These counts move charge from anions to cations, so they compare only between sites with like neighbours, and to about 0.03 electron. A positive imbalance makes Vzz more positive, but uneven p orbitals, which aren't counted, often outweigh it."]}, "run_times": {"this_property": ["r²SCAN single point with electric field gradients (4 atoms, 13,750 k-points): 16 s on 16 vCPUs (AMD EPYC).", "r²SCAN single point with electric field gradients (4 atoms, 5,408 k-points): 30 s on 4 vCPUs (AMD EPYC).", "r²SCAN single point (4 atoms, 2,744 k-points): 22 s on 4 vCPUs (AMD EPYC).", "Together these used 7.7 vCPU-minutes."]}}